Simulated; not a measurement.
{"formula": "MoS2", "space_group": "R3m", "property": "a dopant's or impurity's charge states, levels and formation energy", "of": {"defect": "Li on Mo's site"}, "series": ["Guests on Mo's site in MoS2 (R3m)", "Li on Mo's site in different crystals"], "results": {"r²SCAN+rVV10": {"method": {"name": "r²SCAN+rVV10 supercell at one k-point, searched from several starting structures in PBEsol, corrected for its size, and set against HSE06's band edges, with the energies of the states that are stable or nearly so from a larger supercell of 96 atoms at four k-points", "program": "VASP 6.6.1 for the supercells and the alignment of the band edges, and our DFT code for the host's permittivities, gap in HSE06 and competing phases, with our own scripts for the search, the relaxations and the size correction", "known_error": "As it's run here, against 16 measured levels of s and p elements on a site (12 in Si or Ge), this method was 0.09 eV off on average, or 7% of the gap (34% at worst), where guessing mid-gap is 31% off. That passed our mark. It gave no value for 2 more. The tests of the method as it's run here weren't blind: the calculation, and our rules for which values count, were refined after results on those cases had been seen, though nothing was fitted to them. Formation energies were checked only for 8 interstitial 3d metals in Si, and were 0.43 eV (16%) from measured ones on average, and mostly too low.", "formation_energies": "They are VASP's, all shifted by under 0.01 eV, which is our DFT code's difference from it on single points at a charge of −1, each with its own elements. That is because VASP's PAW files here are lighter."}, "values": {"host_band_gap_in_HSE06_eV": 1.43, "stable_charges": [0, -1, -2, -3], "transition_levels": [{"charges": "0/-1", "above_valence_band_eV": 0.25, "below_conduction_band_eV": 1.18}, {"charges": "-1/-2", "above_valence_band_eV": 0.78, "below_conduction_band_eV": 0.64}, {"charges": "-2/-3", "above_valence_band_eV": 1.22, "below_conduction_band_eV": 0.21}], "formation_energy_with_fermi_level_at_valence_band_top_eV": {"+1": 4.04, "0": 3.9, "-1": 4.15, "-2": 4.93, "-3": 6.15, "-4": 7.93}, "formation_energy_with_fermi_level_in_mid_gap_eV": 3.43, "growth_for_these_energies": {"favours_the_defect": "most", "chemical_potentials_from_elements_at_0_K_eV": {"Li": -2.27, "Mo": -2.97}, "in_equilibrium_with": ["elemental S", "solid Li₂S from the Materials Project"]}, "unpaired_electrons": {"0": 1, "-1": null, "-2": null, "-3": 0}, "capture_of_a_carrier": {"check_of_the_relaxation_energy": {"method": "r²SCAN+rVV10 in VASP, on its own structures, corrected for each cell's size", "in_the_first_supercell_at_one_k_point_eV": 0.05, "in_96_atoms_with_four_k_points_eV": 0.04}, "charge_before": -2, "captures": "hole", "zero_phonon_line_eV": 0.78, "relaxation_energy_eV": 0.05, "mean_phonon_energy_meV": null, "huang_rhys_factor": null, "classical_barrier_to_nonradiative_capture_eV": null, "emission_peak_if_radiative_eV": 0.74, "emission_width_at_300_K_eV": 0.12}}, "bader_charges": {"method": "Bader's partition of r²SCAN+rVV10's density in our DFT code, on VASP's structures and spins, in units of e. They are usually much smaller than formal charges.", "by_the_cell's_charge": {"0": {"guest": 0.88, "atom_that_it_replaces": 1.33, "nearest_neighbours": [{"element": "S", "count": 6, "mean_charge": -0.69, "in_the_perfect_crystal": -0.66}]}, "−1": {"guest": 0.88, "atom_that_it_replaces": 1.33, "nearest_neighbours": [{"element": "S", "count": 6, "mean_charge": -0.72, "in_the_perfect_crystal": -0.66}]}, "−2": {"guest": 0.88, "atom_that_it_replaces": 1.33, "nearest_neighbours": [{"element": "S", "count": 6, "mean_charge": -0.75, "in_the_perfect_crystal": -0.66}]}, "−3": {"guest": 0.88, "atom_that_it_replaces": 1.33, "nearest_neighbours": [{"element": "S", "count": 6, "mean_charge": -0.78, "in_the_perfect_crystal": -0.66}]}}}, "second_code": {"method": "Our DFT code repeated the stable states in r²SCAN+rVV10 as single points on VASP's structures and spins, with its own PAW files and its own energies of the elements. It then searched each for a lower electronic state, with the spin free and the atoms held. The structures, the band edges, any change in a larger supercell and any hydrogen-like estimate are taken from the first calculation, so those aren't checked.", "levels_above_valence_band": {"(0/−1)": {"VASP_eV": 0.25, "dft_eV": 0.24, "difference_as_percent_of_the_gap": -1.0}, "(−1/−2)": {"VASP_eV": 0.78, "dft_eV": 0.76, "difference_as_percent_of_the_gap": -1.5}, "(−2/−3)": {"VASP_eV": 1.22, "dft_eV": 1.19, "difference_as_percent_of_the_gap": -2.2}}, "formation_energy_from_the_elements_in_mid_gap": {"VASP_eV": 4.14, "dft_eV": 4.14, "difference_as_percent": -0.1}, "search_by_charge": {"0": "It found no state more than 0.05 eV lower.", "−1": "It found no state more than 0.05 eV lower.", "−2": "It found no state more than 0.05 eV lower.", "−3": "It found no state more than 0.05 eV lower."}}, "g0w0": {"method": "Our DFT code ran G₀W₀ from r²SCAN, without spin–orbit coupling, on the host's own cell, with a k-mesh of 9×9×4, and on the defect's closed shells, with the supercell's 48 sites and one k-point. A closed shell's quasiparticle gives the level with the atoms held, and our own code corrects that for the cell's size, taking its charge as a point. It also adds the change that treating the layers as dielectric slabs makes to r²SCAN+rVV10's level in that cell. VASP's energy of the relaxation that follows is added where an electron leaves, and subtracted where one arrives. A level that takes several electrons at once is the mean of its steps. These levels weren't converged in the cell's size or checked against measurements, and a d or f level can depend strongly on the functional from which G₀W₀ starts.", "host's_gap_eV": 1.37, "levels": {"(−2/−3)": {"r²SCAN+rVV10's_level_as_percent_of_HSE06's_gap": 85, "G₀W₀'s_level_above_its_valence_band_eV": 1.27, "as_percent_of_its_gap": 93, "steps": [{"from_charge": -3, "to_charge": -2, "G₀W₀'s_level_with_the_atoms_held_eV": 1.19, "r²SCAN+rVV10's_relaxation_energy_eV": 0.05, "change_in_a_larger_supercell_eV": 0.03}]}}}}, "HSE06": {"method": {"name": "HSE06 supercell at one k-point, with the atoms relaxed from where r²SCAN+rVV10 left them after a search in PBEsol, and corrected for its size, with r²SCAN+rVV10's changes of energy in a larger supercell of 96 atoms at four k-points", "program": "Our DFT code, after the semilocal runs in VASP 6.6.1, with our own scripts for the search, the relaxations and the size correction", "known_error": "As it's run here, against 18 measured levels of s and p elements on a site (13 in Si or Ge), this method was 0.08 eV off on average, or 9% of the gap (36% at worst), and mostly too high, where guessing mid-gap is 32% off. That passed our mark. The tests of the method as it's run here weren't blind: the calculation, and our rules for which values count, were refined after results on those cases had been seen, though nothing was fitted to them."}, "values": {"host_band_gap_eV": 1.3, "stable_charges": [0, -1, -2, -3], "transition_levels": [{"charges": "0/-1", "above_valence_band_eV": 0.09, "below_conduction_band_eV": 1.21}, {"charges": "-1/-2", "above_valence_band_eV": 0.62, "below_conduction_band_eV": 0.67}, {"charges": "-2/-3", "above_valence_band_eV": 1.05, "below_conduction_band_eV": 0.25}], "capture_of_a_carrier": {"check_of_the_relaxation_energy": {"method": "r²SCAN+rVV10 in VASP, on its own structures, corrected for each cell's size", "in_the_first_supercell_at_one_k_point_eV": 0.04, "in_96_atoms_with_four_k_points_eV": 0.02}, "charge_before": -1, "captures": "electron", "zero_phonon_line_eV": 0.67, "relaxation_energy_eV": 0.02, "mean_phonon_energy_meV": null, "huang_rhys_factor": null, "classical_barrier_to_nonradiative_capture_eV": null, "emission_peak_if_radiative_eV": 0.65, "emission_width_at_300_K_eV": 0.08}}}, "DD-RSH-CAM": {"method": {"name": "DD-RSH-CAM supercell at one k-point, with the atoms relaxed from where r²SCAN+rVV10 left them after a search in PBEsol, and corrected for its size, with r²SCAN+rVV10's changes of energy in a larger supercell of 96 atoms at four k-points", "program": "Our DFT code, after the semilocal runs in VASP 6.6.1, with our own scripts for the search, the relaxations and the size correction", "known_error": "As it's run here, against 16 measured levels of s and p elements on a site (13 in Si or Ge), this method was 0.10 eV off on average, or 10% of the gap (42% at worst), and mostly too high, where guessing mid-gap is 31% off. That passed our mark. It gave no value for 2 more. The tests of the method as it's run here weren't blind: the calculation, and our rules for which values count, were refined after results on those cases had been seen, though nothing was fitted to them."}, "values": {"host_band_gap_eV": 1.32, "stable_charges": [0, -1, -2, -3], "transition_levels": [{"charges": "0/-1", "above_valence_band_eV": 0.11, "below_conduction_band_eV": 1.21}, {"charges": "-1/-2", "above_valence_band_eV": 0.64, "below_conduction_band_eV": 0.68}, {"charges": "-2/-3", "above_valence_band_eV": 1.07, "below_conduction_band_eV": 0.26}], "capture_of_a_carrier": {"check_of_the_relaxation_energy": {"method": "r²SCAN+rVV10 in VASP, on its own structures, corrected for each cell's size", "in_the_first_supercell_at_one_k_point_eV": 0.04, "in_96_atoms_with_four_k_points_eV": 0.02}, "charge_before": -1, "captures": "electron", "zero_phonon_line_eV": 0.68, "relaxation_energy_eV": 0.02, "mean_phonon_energy_meV": null, "huang_rhys_factor": null, "classical_barrier_to_nonradiative_capture_eV": null, "emission_peak_if_radiative_eV": 0.66, "emission_width_at_300_K_eV": 0.08}}}}, "agreement": "The functionals r²SCAN+rVV10, HSE06 and DD-RSH-CAM agree that this defect can turn negative (an acceptor level), and that it is stable at a charge of 0, −1, −2 and −3. A level counts here however deep it is, and needn't dope the crystal. Of the levels that can be compared, (0/−1) differs most: r²SCAN+rVV10, HSE06 and DD-RSH-CAM put it 17%, 7% and 8% of the way up their gaps, and differ by 10% of the gap. These results aren't independent: the hybrids start from r²SCAN+rVV10's structures and spins, or from each other's, and try no other charge, and r²SCAN+rVV10 takes HSE06's band edges.", "formation_energy_from_the_elements_in_mid_gap": {"about": "The guest comes from its element at 0 K, and any atom that it replaces returns to its own, so no compound limits their chemical potentials. The Fermi level is in the middle of HSE06's gap, and each method has its own lowest charge there. The elements have r²SCAN's structures and magnetic orders in each method, but for weak moments and moves worth under 0.05 eV, and any change that r²SCAN found in a larger supercell is added in each. Unless it's noted otherwise, the r²SCAN and rev-vdW-DF2 values are VASP's, shifted by our DFT code's difference from it on single points in r²SCAN. The HSE06 value comes from the same code and supercells as its levels, with no dispersion forces. The rev-vdW-DF2 value comes from single points in VASP on r²SCAN's structures and spins, at each charge within 0.5 eV of the lowest in r²SCAN. HSE06's and rev-vdW-DF2's formation energies haven't been checked against measurements. The charge in mid-gap is −1 in r²SCAN+rVV10, −2 in HSE06, −1 in rev-vdW-DF2. HSE06's value rests on elemental Mo, and a hybrid is poorly suited to a metal with partly filled d bands.", "r²SCAN+rVV10": {"program": "VASP, shifted towards our DFT code", "charge": -1, "energy_eV": 4.14}, "HSE06": {"program": "our DFT code", "charge": -2, "energy_eV": 4.49, "by_charge_with_fermi_level_at_valence_band_top_eV": {"0": 5.07, "−1": 5.16, "−2": 5.78, "−3": 6.83}}, "rev-vdW-DF2": {"program": "VASP, shifted towards our DFT code", "charge": -1, "energy_eV": 3.99}, "agreement": {"on_the_sign": "they agree", "spread_eV": 0.5, "spread_as_percent_of_the_mean_size": 12}}, "explaining_quantities": {"about": "These are for the first supercell, and the charges that came out stable, except those whose energy is only an estimate. Each functional relaxes from the last one's structure, and stops once it's predicted to gain under 8 meV more (16 in r²SCAN, after its first step), so distances may be a few hundredths of an Å off its own minimum, or still the last one's. One k-point can split bonds that should be equal, by as much as 6% for a soft centre in a narrow gap, and so a splitting of that size doesn't show a real distortion. A guest's move off its site may be false too. Orbitals are Kohn–Sham ones at the supercell's one k-point, which misses the band edges, and count from that functional's own valence-band top with no correction for the cell's charge, so they aren't transition levels. The nearest atoms needn't all be bonded.", "host_band_edges_on_r²SCAN+rVV10's_structure_with_the_mean_potentials_aligned": {"r²SCAN+rVV10": {"valence_band_top_eV": 0.0, "conduction_band_bottom_eV": 1.03}, "HSE06": {"valence_band_top_eV": -0.29, "conduction_band_bottom_eV": 1.14}}, "host_static_permittivity_in_r²SCAN_principal_values": [5.9, 14.9, 14.9], "r²SCAN+rVV10": {"moments_and_shares": "within VASP's atomic spheres", "nearest_atoms_of_the_replaced_atom_Å": {"S": [2.4, 2.4, 2.4, 2.4, 2.4, 2.4]}, "by_charge": {"0": {"no_atom_moved_in_this_functional": true, "nearest_atoms_Å": {"S": [2.47, 2.49, 2.5, 2.5, 2.5, 2.5]}, "guest_off_its_site_Å": 0.06, "largest_move_of_a_host_atom_Å": 0.15, "the_cell's_moment_μB": 1, "moment_on_the_guest_μB": 0.0, "highest_filled_orbital": {"eV": -0.38, "percent_on_the_guest": 0}, "lowest_empty_orbital": {"eV": -0.05, "percent_on_the_guest": 0}}, "-1": {"is_settled": false, "no_atom_moved_in_this_functional": true, "nearest_atoms_Å": {"S": [2.48, 2.49, 2.49, 2.49, 2.5, 2.5]}, "guest_off_its_site_Å": 0.03, "largest_move_of_a_host_atom_Å": 0.12, "the_cell's_moment_μB": 2, "moment_on_the_guest_μB": -0.01, "highest_filled_orbital": {"eV": -0.21, "percent_on_the_guest": 0}, "lowest_empty_orbital": {"eV": 0.14, "percent_on_the_guest": 0}}, "-2": {"is_settled": false, "no_atom_moved_in_this_functional": true, "nearest_atoms_Å": {"S": [2.47, 2.48, 2.48, 2.49, 2.49, 2.51]}, "guest_off_its_site_Å": 0.04, "largest_move_of_a_host_atom_Å": 0.16, "the_cell's_moment_μB": 1, "moment_on_the_guest_μB": 0.0, "highest_filled_orbital": {"eV": -0.09, "percent_on_the_guest": 0}, "lowest_empty_orbital": {"eV": 0.26, "percent_on_the_guest": 0}}, "-3": {"no_atom_moved_in_this_functional": true, "nearest_atoms_Å": {"S": [2.47, 2.48, 2.48, 2.48, 2.5, 2.5]}, "guest_off_its_site_Å": 0.02, "largest_move_of_a_host_atom_Å": 0.13, "the_cell's_moment_μB": 0, "highest_filled_orbital": {"eV": 0.05, "percent_on_the_guest": 0}, "lowest_empty_orbital": {"eV": 0.5, "percent_on_the_guest": 1}}}}, "HSE06": {"moments_and_shares": "Hirshfeld's and Voronoi's, in our DFT code", "nearest_atoms_of_the_replaced_atom_Å": {"S": [2.39, 2.39, 2.39, 2.39, 2.39, 2.39]}, "by_charge": {"0": {"nearest_atoms_Å": {"S": [2.47, 2.48, 2.49, 2.49, 2.49, 2.49]}, "guest_off_its_site_Å": 0.06, "largest_move_of_a_host_atom_Å": 0.16, "the_cell's_moment_μB": 1, "moment_on_the_guest_μB": 0.01, "highest_filled_orbital": {"eV": -0.5, "percent_on_the_guest": 2}, "lowest_empty_orbital": {"eV": 0.28, "percent_on_the_guest": 2}}, "-1": {"nearest_atoms_Å": {"S": [2.47, 2.48, 2.48, 2.48, 2.49, 2.49]}, "guest_off_its_site_Å": 0.02, "largest_move_of_a_host_atom_Å": 0.13, "the_cell's_moment_μB": 2, "moment_on_the_guest_μB": 0.01, "highest_filled_orbital": {"eV": -0.27, "percent_on_the_guest": 2}, "lowest_empty_orbital": {"eV": 0.47, "percent_on_the_guest": 3}}, "-2": {"nearest_atoms_Å": {"S": [2.46, 2.46, 2.47, 2.48, 2.48, 2.5]}, "guest_off_its_site_Å": 0.04, "largest_move_of_a_host_atom_Å": 0.16, "the_cell's_moment_μB": 1, "moment_on_the_guest_μB": 0.01, "highest_filled_orbital": {"eV": -0.16, "percent_on_the_guest": 2}, "lowest_empty_orbital": {"eV": 0.62, "percent_on_the_guest": 2}}, "-3": {"nearest_atoms_Å": {"S": [2.46, 2.46, 2.46, 2.47, 2.48, 2.49]}, "guest_off_its_site_Å": 0.02, "largest_move_of_a_host_atom_Å": 0.13, "the_cell's_moment_μB": 0, "highest_filled_orbital": {"eV": -0.03, "percent_on_the_guest": 2}, "lowest_empty_orbital": {"eV": 0.93, "percent_on_the_guest": 2}}}}, "DD-RSH-CAM": {"moments_and_shares": "Hirshfeld's and Voronoi's, in our DFT code", "nearest_atoms_of_the_replaced_atom_Å": {"S": [2.39, 2.39, 2.39, 2.39, 2.39, 2.39]}, "by_charge": {"0": {"nearest_atoms_Å": {"S": [2.47, 2.48, 2.49, 2.49, 2.49, 2.49]}, "guest_off_its_site_Å": 0.06, "largest_move_of_a_host_atom_Å": 0.16, "the_cell's_moment_μB": 1, "moment_on_the_guest_μB": 0.01, "highest_filled_orbital": {"eV": -0.47, "percent_on_the_guest": 2}, "lowest_empty_orbital": {"eV": 0.31, "percent_on_the_guest": 2}}, "-1": {"nearest_atoms_Å": {"S": [2.47, 2.48, 2.48, 2.48, 2.49, 2.49]}, "guest_off_its_site_Å": 0.02, "largest_move_of_a_host_atom_Å": 0.13, "the_cell's_moment_μB": 2, "moment_on_the_guest_μB": 0.01, "highest_filled_orbital": {"eV": -0.27, "percent_on_the_guest": 2}, "lowest_empty_orbital": {"eV": 0.5, "percent_on_the_guest": 3}}, "-2": {"nearest_atoms_Å": {"S": [2.46, 2.46, 2.47, 2.48, 2.48, 2.5]}, "guest_off_its_site_Å": 0.04, "largest_move_of_a_host_atom_Å": 0.16, "the_cell's_moment_μB": 1, "moment_on_the_guest_μB": 0.01, "highest_filled_orbital": {"eV": -0.17, "percent_on_the_guest": 2}, "lowest_empty_orbital": {"eV": 0.65, "percent_on_the_guest": 2}}, "-3": {"nearest_atoms_Å": {"S": [2.46, 2.46, 2.46, 2.47, 2.48, 2.49]}, "guest_off_its_site_Å": 0.02, "largest_move_of_a_host_atom_Å": 0.13, "the_cell's_moment_μB": 0, "highest_filled_orbital": {"eV": -0.03, "percent_on_the_guest": 2}, "lowest_empty_orbital": {"eV": 0.96, "percent_on_the_guest": 2}}}}}, "structure": {"host": {"relaxed_in": "r²SCAN+rVV10", "relaxed_by": "our DFT code", "cell": {"a": 3.175, "c": 18.585}, "sites": [["Mo", "3a", 0, 0, 0], ["S", "3a", 0, 0, 0.2497], ["S", "3a", 0, 0, 0.417]], "starting_structure": "a measured one from the Crystallography Open Database"}, "defect_in_r²SCAN+rVV10": {"supercell_vectors_Å": [[6.351, -3.667, -6.195], [0.0, 7.333, -6.195], [6.351, 3.667, 6.195]], "the_16_nearest_atoms_from_the_guest_by_charge_Å": {"0": [["S", 0.0, 1.92, 1.55], ["S", -1.67, -1.01, 1.55], ["S", -1.65, -1.0, -1.58], ["S", 1.66, -1.0, -1.57], ["S", 0.0, 1.93, -1.59], ["S", 1.67, -1.01, 1.56], ["Mo", -1.56, 2.76, -0.02], ["Mo", 1.57, 2.76, -0.02], ["Mo", -3.19, -0.12, -0.02], ["Mo", 3.2, -0.11, -0.01], ["Mo", -1.6, -2.81, -0.02], ["Mo", 1.61, -2.8, -0.01], ["S", -3.14, 1.77, 1.52], ["S", 3.15, 1.78, 1.53], ["S", -3.14, 1.77, -1.56], ["S", 3.15, 1.77, -1.55]], "-1, not settled": [["S", 0.0, 1.94, 1.54], ["S", 1.68, -0.98, 1.55], ["S", -1.69, -0.98, 1.54], ["S", 1.67, -0.97, -1.58], ["S", 0.0, 1.94, -1.58], ["S", -1.68, -0.97, -1.58], ["Mo", 1.56, 2.8, -0.02], ["Mo", -1.57, 2.8, -0.02], ["Mo", 1.63, -2.76, -0.02], ["Mo", 3.21, -0.05, -0.02], ["Mo", -1.64, -2.76, -0.02], ["Mo", -3.22, -0.05, -0.03], ["S", 3.15, 1.81, 1.52], ["S", -3.15, 1.81, 1.52], ["S", 3.14, 1.81, -1.56], ["S", 0.0, -3.65, 1.52]], "-2, not settled": [["S", 1.66, -0.99, 1.54], ["S", 1.65, -0.98, -1.56], ["S", -1.67, -0.99, 1.54], ["S", -1.67, -0.99, -1.57], ["S", 0.0, 1.96, 1.55], ["S", 0.0, 1.95, -1.57], ["Mo", 3.2, -0.1, -0.01], ["Mo", 1.56, 2.8, -0.01], ["Mo", -1.56, 2.81, -0.02], ["Mo", -3.21, -0.1, -0.02], ["Mo", 1.6, -2.8, -0.01], ["Mo", -1.61, -2.8, -0.02], ["S", 3.13, 1.79, 1.52], ["S", -3.14, 1.79, 1.52], ["S", 3.13, 1.79, -1.54], ["S", -3.14, 1.79, -1.54]], "-3": [["S", 1.66, -0.98, -1.55], ["S", -1.68, -0.98, 1.53], ["S", 1.67, -0.98, 1.54], ["S", -0.01, 1.96, 1.53], ["S", -1.68, -0.98, -1.56], ["S", -0.01, 1.96, -1.56], ["Mo", 3.21, -0.05, -0.01], ["Mo", 1.56, 2.82, -0.01], ["Mo", 1.64, -2.78, -0.01], ["Mo", -3.23, -0.05, -0.02], ["Mo", -1.58, 2.82, -0.02], ["Mo", -1.66, -2.78, -0.02], ["S", 3.13, 1.81, 1.52], ["S", 3.13, 1.81, -1.55], ["S", -3.15, 1.81, 1.52], ["S", -0.01, -3.64, 1.52]]}}}, "notes": {"on all the methods": ["Charges from +1 to −5 were calculated, in a supercell of 48 atoms whose images lie 9.6 Å apart. There, at one mean-value k-point, away from Γ, VASP relaxed 76 defect structures with PBEsol, and then, with r²SCAN+rVV10, the best at each charge that the defect held. A relaxation stops, often at its first step in the second functional, once it is predicted to gain under 4 meV more in the first or 8 meV in the second (16 after its first step), and that gain is counted. One that runs out of steps may have up to 50 meV left. The size correction (after Kumagai and Oba) uses a static permittivity of 5.9 to 14.9 by axis. That correction takes the crystal as uniform, and served for the search's comparisons of sites, structures and spins in PBEsol and r²SCAN+rVV10, and for relaxation energies. For the formation energies and levels it was then replaced, in each functional and supercell, by a like correction for a Gaussian charge in a stack of dielectric slabs, one for each layer, with 0.7 Å of vacuum between them and the same overall permittivities. That includes a dipole across the nearest gap between layers, whose size was matched to the far atoms' potentials. None of the tests against measurements used the slabs. Of the structures in PBEsol, 40 began from random distortions, at charges of +1, 0, −1, −2, −3 and −4. Where PBEsol left other forms near the best there, the lowest few were relaxed in r²SCAN+rVV10 too. That stage found no clearly lower state that is counted. Its best at −5 was so far from stable in PBEsol that it was taken no further.", "Only the nearest neighbours are listed, so longer bonds may be left out.", "Every value leaves out spin–orbit coupling, which in r²SCAN+rVV10 narrows the host's gap by 0.03 eV (3%).", "The host was relaxed with its symmetry kept. On a coarser k-mesh that both codes took, VASP's gap with the supercell's PAW files differs from our DFT code's in HSE06 by +0.014 eV (+1.0%), and in DD-RSH-CAM by +0.005 eV (+0.4%).", "DD-RSH-CAM's share of exact exchange comes from the electronic permittivity in r²SCAN, and wasn't made self-consistent. Fitted to the screening in the random-phase approximation on r²SCAN's bands, its inverse range is 1.39 Å⁻¹.", "The search can still miss a lower structure. In 91 settled defects of a random sample, twelve further random starting structures at each charge that they held lowered the least energy at some Fermi level by over 0.1 eV in 11, in r²SCAN's first supercell. The median of those falls was 0.4 eV (17% of the gap), and the largest 1.9 eV. Counting unstable charges too, 27 of 424 states fell by over 0.1 eV. This record's values include no such further random structures.", "To scale any error here, 0.1 eV is 7% of this crystal's gap in HSE06. The tests and other runs of ours that the methods' notes cite mostly used earlier builds of the programs."], "on r²SCAN+rVV10": ["Aligned by the mean electrostatic potential, HSE06's valence-band top lies 0.29 eV below r²SCAN+rVV10's, and its conduction-band bottom 0.11 eV above r²SCAN+rVV10's, whose gap is 1.03 eV with the supercell's settings. Unless it is said below, a deep level stays put while those edges move, so its depth changes by that edge's shift.", "With r²SCAN+rVV10, VASP also relaxed the states that are stable or nearly so in a larger supercell, of 96 atoms whose images lie 12.7 Å apart, and corrected them likewise. That changed their energies by +0.11 eV at 0, +0.05 eV at −1, +0.09 eV at −2 and +0.11 eV at −3. In that cell they and the perfect crystal were last relaxed with four k-points in place of one, which by itself changed their energies by up to 0.09 eV. One more state was run in that cell, but at a charge of +1, a filled level lies too near an empty one there to be sure that it holds its electrons, so its energy is less sure. The results include those changes, while the structures and the relaxation that follows a capture are the first cell's. Any other charge takes the change of the nearest one that was repeated. Counting from the valence-band top, the first cell alone gave (0/−1) at 0.30 eV; (−1/−2) at 0.75 eV; (−2/−3) at 1.19 eV.", "No positive state was found to be stable in the gap (though the crossing (+1/0) lies only 0.15 eV inside the valence band).", "At a charge of −3, it has 6 S at 2.47 to 2.50 Å, where Mo had 6 S at 2.40 Å. At a charge of −2, with one unpaired electron and 79% of the atoms' spin on six Mo, it has 6 S at 2.47 to 2.51 Å, where Mo had 6 S at 2.40 Å. At a charge of −1, with two unpaired electrons and 81% of the atoms' spin on six Mo, it has 6 S at 2.48 to 2.50 Å, where Mo had 6 S at 2.40 Å. At a charge of 0, with one unpaired electron and 77% of the atoms' spin on four Mo, it has 6 S at 2.47 to 2.50 Å, where Mo had 6 S at 2.40 Å.", "At a charge of −2 the defect can capture a hole from the valence-band top, which frees 0.78 eV. The atoms then move, by 0.9 amu^½ Å in mass-weighted distance, and give 0.05 eV to phonons, so the emission peaks at 0.74 eV. They relax too little within the cell for the phonons' energy to be told from noise, but by a classical estimate the band is 0.12 eV wide at half its height at 300 K. As it came, that energy is 31 meV, for a Huang–Rhys factor of 1.5, which is only for information. The two states' parabolas cross 2.9 eV up, which is the classical barrier to capture without light. Any error in HSE06's gap passes into these energies. With so little relaxation the barrier can't be told from noise either. In our tests of an earlier version of this method in GaN, emission peaks were 0.15 to 0.9 eV too low, or 4 to 26% of its gap.", "Each layer's mean position in its plane was held, since in a supercell one defect can make whole layers slide, as it couldn't in a large crystal. The spin isn't settled, since in the first supercell, with no unpaired electrons the charge of −1 lies only about 0.04 eV higher than with two; and with three unpaired electrons the charge of −2 lies only about 0.12 eV higher than with one. That near the conduction-band bottom, and at so high a charge, (−2/−3) may not lie in the gap at all, given the error of the correction for the cell's size.", "The size correction reaches 3.6 eV in the first supercell, so the energy at a charge of −3 and −4 is less sure.", "The chemical potentials rest on energies at 0 K in r²SCAN+rVV10, by our DFT code, of the elements, the host and any competing phases, each relaxed within its symmetry and searched for lower magnetic states in small cells. Those phases were picked from lists of known and predicted crystals by earlier calculations and learned potentials' estimates, so one may have been missed. Unmeasured cells that seem to be only the host with a little of the guest weren't counted."], "on HSE06": ["Our DFT code then relaxed the perfect cell and ten of the defect's structures in HSE06, on the same lattice but without dispersion forces. The perfect cell's atoms moved by up to 0.02 Å, which gained 0.12 eV, and the defect's structures were given the same moves beforehand. The valence-band top and the gap of 1.30 eV are HSE06's by our DFT code for the crystal's own cell, whose atoms were relaxed likewise, but on a k-mesh and with its symmetry kept. That narrowed the gap by 0.13 eV.", "At each structure's end our DFT code searched for a lower electronic state, with the net spin free. The atoms were held in that search, so it can miss a state that is lower only once they have moved. At a charge of −3 the state that counts is that search's, with opposed moments and no net spin, and lies 0.05 eV below the state with no net spin from which the search began, which is part of its gain on relaxing.", "With r²SCAN+rVV10, VASP also relaxed the states that are stable or nearly so in a larger supercell, of 96 atoms whose images lie 12.7 Å apart, and corrected them likewise. That changed their energies by +0.11 eV at 0, +0.05 eV at −1, +0.09 eV at −2 and +0.11 eV at −3. In that cell they and the perfect crystal were last relaxed with four k-points in place of one, which by itself changed their energies by up to 0.09 eV. One more state was run in that cell, but at a charge of +1, a filled level lies too near an empty one there to be sure that it holds its electrons, so its energy is less sure. HSE06 wasn't run in that cell, and its energies at those charges are given the same changes. Any other charge takes the change of the nearest one that was repeated.", "As the Fermi level rises through the gap, the defect's charge goes from 0 to −1, then −2, then −3. (0/−1) lies 0.09 eV above the valence-band top and 1.21 eV below the conduction-band bottom. (−1/−2) lies 0.62 eV above the valence-band top and 0.67 eV below the conduction-band bottom. (−2/−3) lies 1.05 eV above the valence-band top and 0.25 eV below the conduction-band bottom. No positive state was found to be stable in the gap (though the crossing (+1/0) lies only 0.33 eV inside the valence band).", "Counting from the valence-band top, the study from r²SCAN+rVV10's energies, in HSE06's gap of 1.43 eV on r²SCAN's structure, has (0/−1) at 0.25 eV; (−1/−2) at 0.78 eV; (−2/−3) at 1.22 eV.", "At a charge of −3, it has 6 S at 2.46 to 2.49 Å, where Mo had 6 S at 2.39 Å. At a charge of −2, with one unpaired electron and 82% of the atoms' spin on six Mo, it has 6 S at 2.46 to 2.50 Å, where Mo had 6 S at 2.39 Å. At a charge of −1, with two unpaired electrons and 75% of the atoms' spin on six Mo, it has 6 S at 2.47 to 2.49 Å, where Mo had 6 S at 2.39 Å. At a charge of 0, with one unpaired electron and 55% of the atoms' spin on two Mo, it has 6 S at 2.48 Å, where Mo had 6 S at 2.39 Å.", "The defect's own relaxation in HSE06 gained 0.03 eV at +1, 0.02 eV at 0, 0.01 eV at −1, 0.01 eV at −2, 0.05 eV at −3 and 0.00 eV at −4.", "At a charge of −1 the defect can capture an electron from the conduction-band bottom, which frees 0.67 eV. The atoms then move, by 0.7 amu^½ Å in mass-weighted distance, and give 0.02 eV to phonons, so the emission peaks at 0.65 eV. They relax too little within the cell for the phonons' energy to be told from noise, but by a classical estimate the band is 0.08 eV wide at half its height at 300 K. As it came, that energy is 35 meV, for a Huang–Rhys factor of 0.7, which is only for information. The two states' parabolas cross 4.3 eV up, which is the classical barrier to capture without light. Any error in HSE06's gap passes into these energies. With so little relaxation the barrier can't be told from noise either. This hybrid's light, as it's calculated here, wasn't checked against measurement.", "Each layer's mean position in its plane was held, since in a supercell one defect can make whole layers slide, as it couldn't in a large crystal. That near the conduction-band bottom, and at so high a charge, (−2/−3) may not lie in the gap at all, given the error of the correction for the cell's size."], "on DD-RSH-CAM": ["Our DFT code then relaxed the perfect cell and ten of the defect's structures in DD-RSH-CAM, on the same lattice but without dispersion forces. The perfect cell's atoms moved by up to 0.02 Å, which gained 0.13 eV, and the defect's structures were given the same moves beforehand. The valence-band top and the gap of 1.32 eV are DD-RSH-CAM's by our DFT code for the crystal's own cell, whose atoms were relaxed likewise, but on a k-mesh and with its symmetry kept. That narrowed the gap by 0.13 eV. DD-RSH-CAM's share of exact exchange falls from 100% at short range to 8% at long range, which is the inverse of the crystal's electronic permittivity, and is half way between at 0.3 Å. Where a band edge is made of d levels whose shell isn't full, DD-RSH-CAM's gap can be far too wide: by 1 to 3 eV in the monoxides from MnO to NiO (Liu et al., 2020, J. Phys.: Condens. Matter 32, 015502). In our tests it is 0.7 eV too wide in TiO₂, whose shell is empty, and in LiCoO₂, whose cobalt has no moment, it is 6.5 eV where HSE06 gives 4.2.", "At each structure's end our DFT code searched for a lower electronic state, with the net spin free. The atoms were held in that search, so it can miss a state that is lower only once they have moved. At a charge of −3 the state that counts is that search's, with opposed moments and no net spin, and lies 0.05 eV below the state with no net spin from which the search began, which is part of its gain on relaxing.", "With r²SCAN+rVV10, VASP also relaxed the states that are stable or nearly so in a larger supercell, of 96 atoms whose images lie 12.7 Å apart, and corrected them likewise. That changed their energies by +0.11 eV at 0, +0.05 eV at −1, +0.09 eV at −2 and +0.11 eV at −3. In that cell they and the perfect crystal were last relaxed with four k-points in place of one, which by itself changed their energies by up to 0.09 eV. One more state was run in that cell, but at a charge of +1, a filled level lies too near an empty one there to be sure that it holds its electrons, so its energy is less sure. DD-RSH-CAM wasn't run in that cell, and its energies at those charges are given the same changes. Any other charge takes the change of the nearest one that was repeated.", "As the Fermi level rises through the gap, the defect's charge goes from 0 to −1, then −2, then −3. (0/−1) lies 0.11 eV above the valence-band top and 1.21 eV below the conduction-band bottom. (−1/−2) lies 0.64 eV above the valence-band top and 0.68 eV below the conduction-band bottom. (−2/−3) lies 1.07 eV above the valence-band top and 0.26 eV below the conduction-band bottom. No positive state was found to be stable in the gap (though the crossing (+1/0) lies only 0.29 eV inside the valence band).", "Counting from the valence-band top, the study from r²SCAN+rVV10's energies, in HSE06's gap of 1.4 eV, has (0/−1) at 0.25 eV; (−1/−2) at 0.78 eV; (−2/−3) at 1.22 eV. That puts (0/−1) 1.18 eV, (−1/−2) 0.64 eV and (−2/−3) 0.21 eV below HSE06's conduction-band bottom.", "At a charge of −3, it has 6 S at 2.46 to 2.49 Å, where Mo had 6 S at 2.39 Å. At a charge of −2, with one unpaired electron and 82% of the atoms' spin on six Mo, it has 6 S at 2.46 to 2.50 Å, where Mo had 6 S at 2.39 Å. At a charge of −1, with two unpaired electrons and 75% of the atoms' spin on six Mo, it has 6 S at 2.47 to 2.49 Å, where Mo had 6 S at 2.39 Å. At a charge of 0, with one unpaired electron and 54% of the atoms' spin on two Mo, it has 6 S at 2.47 to 2.49 Å, where Mo had 6 S at 2.39 Å.", "The defect's own relaxation in DD-RSH-CAM gained 0.02 eV at +1, 0.01 eV at 0, 0.01 eV at −1, 0.01 eV at −2, 0.05 eV at −3 and 0.00 eV at −4.", "At a charge of −1 the defect can capture an electron from the conduction-band bottom, which frees 0.68 eV. The atoms then move, by 0.7 amu^½ Å in mass-weighted distance, and give 0.02 eV to phonons, so the emission peaks at 0.66 eV. They relax too little within the cell for the phonons' energy to be told from noise, but by a classical estimate the band is 0.08 eV wide at half its height at 300 K. As it came, that energy is 35 meV, for a Huang–Rhys factor of 0.7, which is only for information. The two states' parabolas cross 4.7 eV up, which is the classical barrier to capture without light. Any error in DD-RSH-CAM's gap passes into these energies. With so little relaxation the barrier can't be told from noise either. This hybrid's light, as it's calculated here, wasn't checked against measurement.", "Each layer's mean position in its plane was held, since in a supercell one defect can make whole layers slide, as it couldn't in a large crystal. That near the conduction-band bottom, and at so high a charge, (−2/−3) may not lie in the gap at all, given the error of the correction for the cell's size."]}, "run_times": ["HSE06 single point, with a search for lower states, in our DFT code (48 atoms): 139 s on 8 vCPUs (AMD EPYC).", "HSE06 relaxation, with a search for lower states, in our DFT code, 11 runs (48 atoms): 68 to 2,049 s each on 8 vCPUs (AMD EPYC, Intel Xeon).", "HSE06 band edges of the host in our DFT code (3 atoms): 7 s on 16 vCPUs (AMD EPYC).", "HSE06 relaxation of the host's own cell in our DFT code (3 atoms): 12 s on 8 vCPUs (AMD EPYC).", "HSE06 band edges of the host in our DFT code (3 atoms): 26 s on 8 vCPUs (Intel Xeon).", "DD-RSH-CAM single point, with a search for lower states, in our DFT code (48 atoms): 165 s on 8 vCPUs (AMD EPYC).", "DD-RSH-CAM relaxation, with a search for lower states, in our DFT code, 11 runs (48 atoms): 103 to 2,791 s each on 8 vCPUs (AMD EPYC, Intel Xeon).", "DD-RSH-CAM band edges of the host in our DFT code (3 atoms): 7 s on 16 vCPUs (AMD EPYC).", "DD-RSH-CAM relaxation of the host's own cell in our DFT code (3 atoms): 15 s on 8 vCPUs (Intel Xeon).", "DD-RSH-CAM band edges of the host in our DFT code (3 atoms): 17 s on 8 vCPUs (Intel Xeon).", "HSE06 single point, with a search for lower states, in our DFT code (48 atoms): 16 s on one H100.", "DD-RSH-CAM single point, with a search for lower states, in our DFT code (48 atoms): 22 s on one H100.", "HSE06 single point of a reference in our DFT code, 2 runs (1 atoms): 7 to 11 s each on 8 vCPUs (AMD EPYC).", "r²SCAN+rVV10 single point, with a search for lower states, in our DFT code, 5 runs (48 atoms): 67 to 237 s each on 8 vCPUs (AMD EPYC, Intel Xeon).", "r²SCAN+rVV10 single point of a reference in our DFT code, 2 runs (1 atoms): 4 to 7 s each on 8 vCPUs (AMD EPYC, Intel Xeon).", "G₀W₀ of the host in our DFT code (3 atoms): 116 s on 16 vCPUs (Intel Xeon).", "G₀W₀ of a doped supercell in our DFT code (48 atoms): 127 s on 16 vCPUs (Intel Xeon)."]}